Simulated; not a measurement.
{"formula": "Mg3CuIn", "space_group": "C2/m", "property": "electric field gradients and quadrupole couplings", "method": {"name": "r²SCAN", "program": "dft", "known_error": "In our tests on 74 crystals, 83 quadrupole couplings of various elements lay typically 10% from the measured ones, and within 25% four times in five, though small ones can be far off."}, "notes": ["The gradients are for atoms at rest. Vzz is the tensor's principal value of largest size. A coupling is the size of eQVzz/h, for the isotope's tabulated quadrupole moment Q (Stone, IAEA, INDC(NDS)-0833, 2021). A site's number counts its element's sites in the structure's order.", "Spin–orbit coupling is left out, which can move the gradients at and beside In. In our tests it moved some heavy elements' by next to nothing, and Bi's in Bi₂Se₃ by over half."], "caution": "Some of these results are doubtful; see the notes after them.", "structure": {"cell": {"a": 10.241, "b": 4.525, "c": 8.752, "beta": 92.52}, "sites": [["Mg", "4i", 0.0922, 0, 0.3608], ["Mg", "4i", 0.1285, 0, 0.902], ["Mg", "4i", 0.3884, 0, 0.3655], ["Cu", "4i", 0.246, 0, 0.6079], ["In", "4i", 0.4086, 0, 0.8634]], "relaxed_in": "r²SCAN", "starting_structure": "a calculated one from the Alexandria database"}, "values": {"sites": {"Mg1": {"Vzz_1e21_V_per_m2": 1.04, "asymmetry": 0.29, "isotope": "25Mg", "quadrupole_coupling_size_MHz": 5.01, "highest_NQR_line_MHz": 1.48}, "Mg2": {"Vzz_1e21_V_per_m2": 0.64, "asymmetry": 0.78, "isotope": "25Mg", "quadrupole_coupling_size_MHz": 3.07, "highest_NQR_line_MHz": 0.842}, "Mg3": {"Vzz_1e21_V_per_m2": 1.72, "asymmetry": 0.03, "isotope": "25Mg", "quadrupole_coupling_size_MHz": 8.27, "highest_NQR_line_MHz": 2.48}, "Cu": {"Vzz_1e21_V_per_m2": 1.38, "asymmetry": 0.89, "Vzz_axis": "along a", "isotope": "63Cu", "quadrupole_coupling_size_MHz": 7.32, "highest_NQR_line_MHz": 4.11}, "In": {"Vzz_1e21_V_per_m2": -2.7, "asymmetry": 0.57, "isotope": "115In", "quadrupole_coupling_size_MHz": 50.4, "highest_NQR_line_MHz": 8.17}}}, "ground_state": {"method": "r²SCAN", "program": "dft", "energy_above_hull_meV_per_atom": 52, "magnetic_order": "none"}, "notes_on_the_results": {"notes": ["By Löwdin's projections, Cu's d orbitals hold 9.85 electrons, and dxy + dx²−y² − (dxz + dyz)/2 − dz² is −0.01, with z along the axis of Vzz. These counts move charge from anions to cations, so they compare only between sites with like neighbours, and to about 0.03 electron. A positive imbalance makes Vzz more positive, but uneven p orbitals, which aren't counted, often outweigh it.", "At Mg1, Mg2, Mg3 and In, a coarser mesh of k-points may change the gradient by up to a quarter, or by 0.04 × 10²¹ V/m² where it is small.", "Where the asymmetry is near 1, Vzz's sign and axis say little."]}, "run_times": {"this_property": ["r²SCAN single point with electric field gradients, 2 runs (10 atoms): 11 s (980 k-points) and 36 s (2,160 k-points) on 16 vCPUs.", "r²SCAN single point (10 atoms, 450 k-points): 21 s on 16 vCPUs (Intel Xeon).", "Together these used 18 vCPU-minutes."]}}